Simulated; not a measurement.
{"formula": "C15H12ClNO5", "space_group": "P-1", "property": "band gap", "method": {"name": "HSE06, without phonons or spin–orbit coupling, but for the values that name the coupling", "program": "dft", "known_error": ""}, "notes": ["Coordinates of k are in the reciprocal axes of the conventional cell."], "values": {"band_gap_eV": 3.35, "gap_type": "direct", "valence_top_at": "zone-boundary point k = (0.5, 0.5, 0)", "conduction_bottom_at": "zone-boundary point k = (0.5, 0.5, 0)", "least_direct_gap_eV": 3.35, "band_gap_with_spin_orbit_eV": 3.35}, "structure": {"cell": {"a": 5.744, "b": 10.329, "c": 11.813, "alpha": 83.31, "beta": 78.29, "gamma": 81.42}, "sites": [["C", "2i", 0.0184, 0.3629, 0.2506], ["C", "2i", 0.0323, 0.5742, 0.3429], ["C", "2i", 0.0531, 0.9977, 0.1818], ["C", "2i", 0.0639, 0.2239, 0.8992], ["C", "2i", 0.0609, 0.7697, 0.4312], ["C", "2i", 0.1524, 0.4706, 0.2663], ["C", "2i", 0.1595, 0.8194, 0.0551], ["C", "2i", 0.1676, 0.0465, 0.7782], ["C", "2i", 0.1782, 0.2276, 0.5132], ["C", "2i", 0.1649, 0.6713, 0.3597], ["C", "2i", 0.2078, 0.422, 0.6017], ["C", "2i", 0.212, 0.9306, 0.0974], ["C", "2i", 0.2293, 0.1554, 0.8172], ["C", "2i", 0.3118, 0.3231, 0.5299], ["C", "2i", 0.3472, 0.7613, 0.9604], ["H", "2i", 0.0423, 0.6901, 0.6657], ["H", "2i", 0.0998, 0.0813, 0.2152], ["H", "2i", 0.1415, 0.5971, 0.7848], ["H", "2i", 0.1347, 0.2957, 0.1927], ["H", "2i", 0.1648, 0.8444, 0.4438], ["H", "2i", 0.2613, 0.1509, 0.4572], ["H", "2i", 0.3139, 0.4953, 0.6152], ["H", "2i", 0.3502, 0.6669, 0.3155], ["H", "2i", 0.3838, 0.9645, 0.0636], ["H", "2i", 0.4028, 0.1871, 0.7833], ["H", "2i", 0.498, 0.3191, 0.4869], ["H", "2i", 0.4795, 0.604, 0.8866], ["O", "2i", 0.2823, 0.8861, 0.6502], ["O", "2i", 0.3514, 0.6348, 0.9536], ["O", "2i", 0.3628, 0.4748, 0.2176], ["O", "2i", 0.4592, 0.9852, 0.3393], ["O", "2i", 0.4848, 0.8295, 0.8967], ["N", "2i", 0.3431, 0.9773, 0.6901], ["Cl", "2i", 0.1528, 0.3607, 0.9403]], "relaxed_in": "r²SCAN+rVV10", "starting_structure": "a measured one from the Crystallography Open Database"}, "ground_state": {"method": "r²SCAN+rVV10", "program": "dft", "energy_above_hull_meV_per_atom": 336, "band_gap_eV": 2.56, "magnetic_order": "none"}, "notes_on_the_results": {"notes": ["Spin–orbit coupling doesn't change the gap in r²SCAN on this structure, and so is taken not to change HSE06's."]}, "run_times": {"this_property": ["HSE06 single point with band energies (68 atoms, 16 k-points, bands at 6 k-points): 39 s on 32 vCPUs (Intel Xeon).", "r²SCAN single point, 2 runs (68 atoms): 8 s (16 k-points) and 16 s (72 k-points) on 16 vCPUs (AMD EPYC).", "r²SCAN single point with band energies, 3 runs (68 atoms, 16 k-points): from 18 s (bands at 45 k-points) to 87 s (bands at 55 k-points) on 16 vCPUs, summing to 2.2 min.", "r²SCAN+SOC single point with band energies (68 atoms, 16 k-points, with a search for the band edges over many further k-points): 66 s on 16 vCPUs (Intel Xeon).", "Together these used 81 vCPU-minutes.", "Of these, the runs added for a study of the band edges with spin–orbit coupling (methods run: r²SCAN, r²SCAN+SOC) used 60 vCPU-minutes.", "A calculation may also rest on runs that weren't added for it."]}}